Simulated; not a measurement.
{"formula": "ZnS", "space_group": "F-43m", "property": "a dopant's or impurity's charge states, levels and formation energy", "of": {"defect": "Ni on Zn's site"}, "series": ["Guests on Zn's site in ZnS (F-43m)", "Ni on Zn's site in different crystals"], "results": {"r²SCAN": {"method": {"name": "r²SCAN supercell at one k-point, searched from several starting structures in PBEsol, corrected for its size, and set against HSE06's band edges, with the energies of the states that are stable or nearly so from a larger supercell of 128 atoms", "program": "VASP 6.6.1 for the supercells and the alignment of the band edges, and our DFT code for the host's permittivities, gap in HSE06 and competing phases, with our own scripts for the search, the relaxations and the size correction", "known_error": "As it's run here, against 45 measured levels of 3d metals on a site (19 in Si or Ge), this method was 0.21 eV off on average, or 17% of the gap (101% at worst), and mostly too high, where guessing mid-gap is 24% off. Any that it didn't find in the gap (8) count as at its edge. That missed our pass mark, since it often mistook the change from one guest to another. As it's run here, 30 levels of 3d metals were 0.19 eV from measured ones on average, or 22% of their mean depth, and mostly too high. Any that it didn't find in the gap (1) count as at its edge. The tests of the method as it's run here weren't blind: the calculation, and our rules for which values count, were refined after results on those cases had been seen, though nothing was fitted to them. With earlier builds and no larger supercell, a blind test passed our mark on 28 levels of Ti to Cu, nearly all in tetrahedral semiconductors, whose depths were 0.18 eV from measured ones on average (21% of the mean depth), though both in gaps of over 3.5 eV were 0.8 eV too high. Formation energies were checked only for 8 interstitial 3d metals in Si, and were 0.43 eV (16%) from measured ones on average, and mostly too low.", "formation_energies": "They are VASP's, all lowered by 0.03 eV, which is our DFT code's difference from it on single points at a charge of 0, each with its own elements. That is because VASP's PAW files here are lighter."}, "values": {"host_band_gap_in_HSE06_eV": 3.38, "stable_charges": [1, 0, -1], "further_charges_may_be_stable": true, "transition_levels": [{"charges": "+1/0", "above_valence_band_eV": 0.48, "below_conduction_band_eV": 2.9}, {"charges": "0/-1", "above_valence_band_eV": 2.27, "below_conduction_band_eV": 1.1}], "formation_energy_with_fermi_level_at_valence_band_top_eV": {"+1": -0.02, "0": 0.46, "-1": 2.73, "-2": 6.5}, "formation_energy_with_fermi_level_in_mid_gap_eV": 0.46, "growth_for_these_energies": {"favours_the_defect": "most", "chemical_potentials_from_elements_at_0_K_eV": {"Ni": -0.14, "Zn": -1.1}, "in_equilibrium_with": ["solid NiS"]}, "unpaired_electrons": {"+1": 3, "0": 2, "-1": 1}, "capture_of_a_carrier": {"charge_before": -1, "captures": "hole", "zero_phonon_line_eV": 2.27, "relaxation_energy_eV": 0.24, "mean_phonon_energy_meV": 27, "huang_rhys_factor": 9.0, "classical_barrier_to_nonradiative_capture_eV": 4.34, "emission_peak_if_radiative_eV": 2.03, "emission_width_at_300_K_eV": 0.27}}, "bader_charges": {"method": "Bader's partition of r²SCAN's density in our DFT code, on VASP's structures and spins, in units of e. They are usually much smaller than formal charges.", "by_the_cell's_charge": {"+1": {"guest": 0.89, "atom_that_it_replaces": 0.97, "nearest_neighbours": [{"element": "S", "count": 4, "mean_charge": -0.86, "in_the_perfect_crystal": -0.97}]}, "0": {"guest": 0.86, "atom_that_it_replaces": 0.97, "nearest_neighbours": [{"element": "S", "count": 4, "mean_charge": -0.94, "in_the_perfect_crystal": -0.97}]}, "−1": {"guest": 0.56, "atom_that_it_replaces": 0.97, "nearest_neighbours": [{"element": "S", "count": 4, "mean_charge": -0.97, "in_the_perfect_crystal": -0.97}]}}}, "second_code": {"method": "Our DFT code repeated the stable states in r²SCAN as single points on VASP's structures and spins, with its own PAW files and its own energies of the elements. It then searched each for a lower electronic state, with the spin free and the atoms held. The structures, the band edges, any change in a larger supercell and any hydrogen-like estimate are taken from the first calculation, so those aren't checked.", "levels_above_valence_band": {"(+1/0)": {"VASP_eV": 0.48, "dft_eV": 0.47, "difference_as_percent_of_the_gap": -0.3}, "(0/−1)": {"VASP_eV": 2.27, "dft_eV": 2.3, "difference_as_percent_of_the_gap": 0.8}}, "formation_energy_from_the_elements_in_mid_gap": {"VASP_eV": 1.45, "dft_eV": 1.42, "difference_as_percent": -2.2}, "search_by_charge": {"+1": "It found no state more than 0.05 eV lower.", "0": "It found no state more than 0.05 eV lower.", "−1": "It found no state more than 0.05 eV lower."}}}, "HSE06": {"method": {"name": "HSE06 supercell at one k-point, with the atoms relaxed from where r²SCAN left them after a search in PBEsol, and corrected for its size, with r²SCAN's changes of energy in a larger supercell of 128 atoms", "program": "Our DFT code, after the semilocal runs in VASP 6.6.1, with our own scripts for the search, the relaxations and the size correction", "known_error": "As it's run here, against 45 measured levels of 3d metals on a site (19 in Si or Ge), this method was 0.18 eV off on average, or 16% of the gap (101% at worst), where guessing mid-gap is 24% off. Any that it didn't find in the gap (7) count as at its edge. That missed our pass mark, since it often mistook the change from one guest to another. As it's run here, 30 levels of 3d metals were 0.18 eV from measured ones on average, or 21% of their mean depth. Any that it didn't find in the gap (5) count as at its edge. The tests of the method as it's run here weren't blind: the calculation, and our rules for which values count, were refined after results on those cases had been seen, though nothing was fitted to them."}, "values": {"host_band_gap_eV": 3.38, "stable_charges": [0, -1], "transition_levels": [{"charges": "0/-1", "above_valence_band_eV": 2.29, "below_conduction_band_eV": 1.09}], "capture_of_a_carrier": {"charge_before": -1, "captures": "hole", "zero_phonon_line_eV": 2.29, "relaxation_energy_eV": 0.27, "mean_phonon_energy_meV": 28, "huang_rhys_factor": 9.4, "classical_barrier_to_nonradiative_capture_eV": 3.84, "emission_peak_if_radiative_eV": 2.02, "emission_width_at_300_K_eV": 0.29}}}, "DD-RSH-CAM": {"method": {"name": "DD-RSH-CAM supercell at one k-point, with the atoms relaxed from where r²SCAN left them after a search in PBEsol, and corrected for its size, with r²SCAN's changes of energy in a larger supercell of 128 atoms", "program": "Our DFT code, after the semilocal runs in VASP 6.6.1, with our own scripts for the search, the relaxations and the size correction", "known_error": "As it's run here, against 42 measured levels of 3d metals on a site (19 in Si or Ge), this method was 0.23 eV off on average, or 19% of the gap (89% at worst), where guessing mid-gap is 24% off. Any that it didn't find in the gap (7) count as at its edge. That missed our pass mark, since it often mistook the change from one guest to another. It gave no value for 3 more. As it's run here, 27 levels of 3d metals were 0.44 eV from measured ones on average, or 51% of their mean depth. We count that as a miss. Any that it didn't find in the gap (7) count as at its edge. It gave no value for 3 more, which may be the harder ones. The tests of the method as it's run here weren't blind: the calculation, and our rules for which values count, were refined after results on those cases had been seen, though nothing was fitted to them."}, "values": {"host_band_gap_eV": 4.09, "stable_charges": [0, -1], "transition_levels": [{"charges": "0/-1", "above_valence_band_eV": 3.89, "below_conduction_band_eV": 0.2}], "capture_of_a_carrier": {"charge_before": -1, "captures": "hole", "zero_phonon_line_eV": 3.89, "relaxation_energy_eV": 0.27, "mean_phonon_energy_meV": 30, "huang_rhys_factor": 9.1, "classical_barrier_to_nonradiative_capture_eV": 12.0, "emission_peak_if_radiative_eV": 3.62, "emission_width_at_300_K_eV": 0.29}}}}, "agreement": "The functionals r²SCAN, HSE06 and DD-RSH-CAM agree that this defect can turn negative (an acceptor level), but not on whether it can also turn positive (a donor level): in r²SCAN it is stable at a charge of +1, 0 and −1; in HSE06 and DD-RSH-CAM at 0 and −1. A level counts here however deep it is, and needn't dope the crystal. Further charges may be stable in r²SCAN. The one level that can be compared is (0/−1): r²SCAN, HSE06 and DD-RSH-CAM put it 67%, 68% and 95% of the way up their gaps, and differ by 28% of the gap. These results aren't independent: the hybrids start from r²SCAN's structures and spins, or from each other's, and try no other charge, and r²SCAN takes HSE06's band edges.", "formation_energy_from_the_elements_in_mid_gap": {"about": "The guest comes from its element at 0 K, and any atom that it replaces returns to its own, so no compound limits their chemical potentials. The Fermi level is in the middle of HSE06's gap, and each method has its own lowest charge there. The elements have r²SCAN's structures and magnetic orders in each method, but for weak moments and moves worth under 0.05 eV, and any change that r²SCAN found in a larger supercell is added in each. Unless it's noted otherwise, the r²SCAN and rev-vdW-DF2 values are VASP's, shifted by our DFT code's difference from it on single points in r²SCAN. The HSE06 value comes from the same code and supercells as its levels, with no dispersion forces. The rev-vdW-DF2 value comes from single points in VASP on r²SCAN's structures and spins, at each charge within 0.5 eV of the lowest in r²SCAN. HSE06's and rev-vdW-DF2's formation energies haven't been checked against measurements. HSE06's value rests on elemental Ni, and a hybrid is poorly suited to a magnetic metal.", "r²SCAN": {"program": "VASP, shifted towards our DFT code", "charge": 0, "energy_eV": 1.42}, "HSE06": {"program": "our DFT code", "charge": 0, "energy_eV": 0.77, "by_charge_with_fermi_level_at_valence_band_top_eV": {"0": 0.77, "−1": 3.06}}, "rev-vdW-DF2": {"program": "VASP, shifted towards our DFT code", "charge": 0, "energy_eV": 1.78}, "agreement": {"on_the_sign": "they agree", "spread_eV": 1.01, "spread_as_percent_of_the_mean_size": 76}}, "explaining_quantities": {"about": "These are for the first supercell, and the charges that came out stable, except those whose energy is only an estimate. Each functional relaxes from the last one's structure, and stops once it's predicted to gain under 8 meV more (16 in r²SCAN, after its first step), so distances may be a few hundredths of an Å off its own minimum, or still the last one's. One k-point can split bonds that should be equal, by as much as 6% for a soft centre in a narrow gap, and so a splitting of that size doesn't show a real distortion. A guest's move off its site may be false too. Orbitals are Kohn–Sham ones at the supercell's one k-point, which misses the band edges, and count from that functional's own valence-band top with no correction for the cell's charge, so they aren't transition levels. The nearest atoms needn't all be bonded.", "host_band_edges_on_r²SCAN's_structure_with_the_mean_potentials_aligned": {"r²SCAN": {"valence_band_top_eV": 0.0, "conduction_band_bottom_eV": 2.7}, "HSE06": {"valence_band_top_eV": -0.45, "conduction_band_bottom_eV": 2.92}}, "host_static_permittivity_in_r²SCAN_principal_values": [8.5, 8.5, 8.5], "r²SCAN": {"moments_and_shares": "within VASP's atomic spheres", "nearest_atoms_of_the_replaced_atom_Å": {"S": [2.33, 2.33, 2.34, 2.34]}, "by_charge": {"+1": {"no_atom_moved_in_this_functional": true, "nearest_atoms_Å": {"S": [2.24, 2.24, 2.24, 2.24]}, "guest_off_its_site_Å": 0.04, "largest_move_of_a_host_atom_Å": 0.12, "the_cell's_moment_μB": 3, "moment_on_the_guest_μB": 1.54, "highest_filled_orbital": {"eV": -0.09, "percent_on_the_guest": 3}, "lowest_empty_orbital": {"eV": 0.4, "percent_on_the_guest": 50}}, "0": {"nearest_atoms_Å": {"S": [2.29, 2.29, 2.32, 2.32]}, "guest_off_its_site_Å": 0.11, "largest_move_of_a_host_atom_Å": 0.09, "the_cell's_moment_μB": 2, "moment_on_the_guest_μB": 1.46, "highest_filled_orbital": {"eV": -0.03, "percent_on_the_guest": 5}, "lowest_empty_orbital": {"eV": 1.32, "percent_on_the_guest": 82}}, "-1": {"nearest_atoms_Å": {"S": [2.27, 2.27, 2.29, 2.29]}, "guest_off_its_site_Å": 0.05, "largest_move_of_a_host_atom_Å": 0.08, "the_cell's_moment_μB": 1, "moment_on_the_guest_μB": 0.89, "highest_filled_orbital": {"eV": 2.06, "percent_on_the_guest": 87}, "lowest_empty_orbital": {"eV": 2.76, "percent_on_the_guest": 88}}}}, "HSE06": {"moments_and_shares": "Hirshfeld's and Voronoi's, in our DFT code", "nearest_atoms_of_the_replaced_atom_Å": {"S": [2.33, 2.33, 2.34, 2.34]}, "by_charge": {"0": {"nearest_atoms_Å": {"S": [2.3, 2.31, 2.32, 2.32]}, "guest_off_its_site_Å": 0.11, "largest_move_of_a_host_atom_Å": 0.08, "the_cell's_moment_μB": 2, "moment_on_the_guest_μB": 1.65, "highest_filled_orbital": {"eV": -0.09, "percent_on_the_guest": 1}, "lowest_empty_orbital": {"eV": 2.68, "percent_on_the_guest": 75}}, "-1": {"nearest_atoms_Å": {"S": [2.29, 2.3, 2.32, 2.32]}, "guest_off_its_site_Å": 0.05, "largest_move_of_a_host_atom_Å": 0.07, "the_cell's_moment_μB": 1, "moment_on_the_guest_μB": 0.94, "highest_filled_orbital": {"eV": 1.5, "percent_on_the_guest": 70}, "lowest_empty_orbital": {"eV": 4.39, "percent_on_the_guest": 1}}}}, "DD-RSH-CAM": {"moments_and_shares": "Hirshfeld's and Voronoi's, in our DFT code", "nearest_atoms_of_the_replaced_atom_Å": {"S": [2.33, 2.33, 2.34, 2.34]}, "by_charge": {"0": {"nearest_atoms_Å": {"S": [2.34, 2.34, 2.35, 2.35]}, "guest_off_its_site_Å": 0.1, "largest_move_of_a_host_atom_Å": 0.09, "the_cell's_moment_μB": 2, "moment_on_the_guest_μB": 1.86, "highest_filled_orbital": {"eV": -0.11, "percent_on_the_guest": 1}, "lowest_empty_orbital": {"eV": 5.07, "percent_on_the_guest": 14}}, "-1": {"nearest_atoms_Å": {"S": [2.31, 2.31, 2.34, 2.35]}, "guest_off_its_site_Å": 0.05, "largest_move_of_a_host_atom_Å": 0.05, "the_cell's_moment_μB": 1, "moment_on_the_guest_μB": 0.99, "highest_filled_orbital": {"eV": 1.36, "percent_on_the_guest": 67}, "lowest_empty_orbital": {"eV": 5.16, "percent_on_the_guest": 1}}}}}, "structure": {"host": {"relaxed_in": "r²SCAN", "relaxed_by": "our DFT code", "cell": {"a": 5.39}, "sites": [["Zn", "4a", 0, 0, 0], ["S", "4c", 0.25, 0.25, 0.25]], "starting_structure": "a measured one from the Crystallography Open Database"}, "defect_in_r²SCAN": {"supercell_vectors_Å": [[-8.085, 0.0, 8.085], [0.0, 8.085, 8.085], [-8.085, 8.085, 0.0]], "the_16_nearest_atoms_from_the_guest_by_charge_Å": {"+1": [["S", 1.31, -1.26, -1.31], ["S", -1.32, -1.26, 1.31], ["S", 1.28, 1.33, 1.28], ["S", -1.28, 1.32, -1.28], ["Zn", 2.7, -2.65, 0.01], ["Zn", 0.01, -2.65, 2.7], ["Zn", -0.02, -2.65, -2.7], ["Zn", -2.7, -2.65, -0.02], ["Zn", 2.69, 0.04, 2.69], ["Zn", -2.69, 0.04, -2.69], ["Zn", 2.7, 0.07, -2.71], ["Zn", -2.71, 0.07, 2.7], ["Zn", -0.02, 2.74, 2.69], ["Zn", 2.69, 2.74, -0.02], ["Zn", 0.01, 2.74, -2.69], ["Zn", -2.69, 2.74, 0.02]], "0": [["S", 1.38, 1.19, 1.38], ["S", -1.37, 1.21, -1.38], ["S", 1.31, -1.41, -1.28], ["S", -1.28, -1.42, 1.31], ["Zn", -2.69, 2.58, 0.0], ["Zn", 0.02, 2.57, 2.7], ["Zn", 0.0, 2.58, -2.7], ["Zn", 2.71, 2.57, 0.02], ["Zn", -2.67, -0.11, 2.69], ["Zn", 2.69, -0.12, -2.67], ["Zn", -2.71, -0.13, -2.72], ["Zn", -2.66, -2.78, 0.01], ["Zn", 0.02, -2.78, -2.67], ["Zn", 2.73, -0.13, 2.72], ["Zn", 0.01, -2.79, 2.69], ["Zn", 2.69, -2.79, 0.0]], "-1": [["S", -1.33, 1.27, -1.33], ["S", 1.32, 1.28, 1.34], ["S", -1.29, -1.38, 1.29], ["S", 1.29, -1.39, -1.29], ["Zn", 2.65, -0.08, -2.65], ["Zn", 2.66, 2.63, 0.04], ["Zn", -0.04, 2.63, -2.67], ["Zn", -2.67, 2.63, -0.03], ["Zn", -2.65, -0.08, 2.65], ["Zn", 0.03, 2.64, 2.67], ["Zn", 2.67, -0.02, 2.67], ["Zn", -2.67, -0.02, -2.67], ["Zn", 2.66, -2.72, -0.02], ["Zn", -0.02, -2.72, 2.67], ["Zn", -2.67, -2.72, 0.02], ["Zn", 0.02, -2.72, -2.67]]}}}, "notes": {"on all the methods": ["Charges from +2 to −2 were calculated, in a supercell of 54 atoms whose images lie 11.4 Å apart. There, at one mean-value k-point, away from Γ, VASP relaxed 39 defect structures with PBEsol, and then, with r²SCAN, the best at each charge that the defect held. A relaxation stops, often at its first step in the second functional, once it is predicted to gain under 4 meV more in the first or 8 meV in the second (16 after its first step), and that gain is counted. One that runs out of steps may have up to 50 meV left. The size correction (after Kumagai and Oba) uses a static permittivity of 8.5. Of the structures in PBEsol, 16 began from random distortions, at charges of +1, 0, −1 and −2. Where PBEsol left other forms near the best there, the lowest few were relaxed in r²SCAN too. That stage found no clearly lower state that is counted.", "An electron that might trap itself beside it wasn't sought.", "Only the nearest neighbours are listed, so longer bonds may be left out.", "Every value leaves out spin–orbit coupling, which in r²SCAN narrows the host's gap by 0.02 eV (1%).", "The host was relaxed with its symmetry kept. On a coarser k-mesh that both codes took, VASP's gap with the supercell's PAW files differs from our DFT code's in HSE06 by −0.023 eV (−0.7%), and in DD-RSH-CAM by −0.018 eV (−0.4%).", "DD-RSH-CAM's share of exact exchange comes from the electronic permittivity in r²SCAN, and wasn't made self-consistent. Fitted to the screening in the random-phase approximation on r²SCAN's bands, its inverse range is 1.30 Å⁻¹.", "The search can still miss a lower structure. In 91 settled defects of a random sample, twelve further random starting structures at each charge that they held lowered the least energy at some Fermi level by over 0.1 eV in 11, in r²SCAN's first supercell. The median of those falls was 0.4 eV (17% of the gap), and the largest 1.9 eV. Counting unstable charges too, 27 of 424 states fell by over 0.1 eV. This record's values include no such further random structures.", "To scale any error here, 0.1 eV is 3% of this crystal's gap in HSE06. The tests and other runs of ours that the methods' notes cite mostly used earlier builds of the programs."], "on r²SCAN": ["Aligned by the mean electrostatic potential, HSE06's valence-band top lies 0.45 eV below r²SCAN's, and its conduction-band bottom 0.22 eV above r²SCAN's, whose gap is 2.70 eV with the supercell's settings. Unless it is said below, a deep level stays put while those edges move, so its depth changes by that edge's shift.", "With r²SCAN, VASP also relaxed the states that are stable or nearly so in a larger supercell, of 128 atoms whose images lie 15.2 Å apart, and corrected them likewise. That changed their energies by −0.01 eV at +1, +0.04 eV at 0 and +0.01 eV at −1. The results include those changes, while the structures and the relaxation that follows a capture are the first cell's. Any other charge takes the change of the nearest one that was repeated. Counting from the valence-band top, the first cell alone gave (+1/0) at 0.42 eV; (0/−1) at 2.31 eV.", "At a charge of 0, with two unpaired electrons and 81% of the atoms' spin on one Ni, it has 4 S at 2.29 to 2.32 Å, where Zn had 4 S at 2.33 Å. At a charge of −1, with one unpaired electron and 89% of the atoms' spin on one Ni, it has 4 S at 2.28 Å, where Zn had 4 S at 2.33 Å. At a charge of +1, with three unpaired electrons and 61% of the atoms' spin on one Ni, it has 4 S at 2.24 Å, where Zn had 4 S at 2.33 Å.", "At a charge of −1 the defect can capture a hole from the valence-band top, which frees 2.27 eV. The atoms then move, by 1.7 amu^½ Å in mass-weighted distance, and give 0.24 eV to phonons, so the emission peaks at 2.03 eV. Of that relaxation, 0.13 eV is the correction for the cell's size, mostly for the ions' polarisation beyond it. The motion and its forces are only those within the cell. By the forces that set off that motion, the phonons' mean energy is 27 meV, and so the Huang–Rhys factor is 9.0. That makes the band 0.19 eV wide at half its height in the cold, and 0.27 eV at 300 K. The two states' parabolas cross 4.3 eV up, which is the classical barrier to capture without light. Any error in HSE06's gap passes into these energies. Stiff modes rule the phonons' mean energy, so the Huang–Rhys factor is a lower bound. This isn't the light of a transition within Ni's own d or f shells, which wasn't calculated. In our tests of an earlier version of this method in GaN, emission peaks were 0.15 to 0.9 eV too low, or 4 to 26% of its gap.", "Where Ni has a partly filled d or f shell, its levels are less sure, since r²SCAN misplaces such a shell. At a charge of +2 a state with two unpaired electrons lay lowest in PBEsol, but had some of its charge in a band. So the one that was kept, with no unpaired electrons, may be an excited state, and that charge more stable than it seems.", "No formation energy is given at a charge of +2, where the spin that lay lowest in PBEsol had some of its charge in a band, so that the one that was kept may be an excited state.", "With the Fermi level less than 0.02 eV above the valence-band top, or less than 0.65 eV below the conduction-band bottom, its energy is below zero, so it would form until it had pushed the Fermi level back.", "HSE06 often makes so wide a gap too narrow, by a few tenths of an eV or, in the widest, by over 2 eV, so levels may lie further from one edge or both than is given, and one just inside the true gap may be missed. The edges' error also passes into the formation energies of charged states, and of those with a shallow or localised carrier.", "The chemical potentials rest on energies at 0 K in r²SCAN, by our DFT code, of the elements, the host and any competing phases, each relaxed within its symmetry and searched for lower magnetic states in small cells. Those phases were picked from lists of known and predicted crystals by earlier calculations and learned potentials' estimates, so one may have been missed. Unmeasured cells that seem to be only the host with a little of the guest weren't counted.", "The formation energy depends only on the difference between the two chemical potentials, and other pairs may give the same."], "on HSE06": ["Our DFT code then relaxed the perfect cell and six of the defect's structures in HSE06, on the same lattice. The perfect cell's atoms hardly moved. The valence-band top is the perfect cell's highest level, moved by HSE06's step from its k-point to the true top, and the gap of 3.4 eV is HSE06's by our DFT code.", "At each structure's end our DFT code searched for a lower electronic state, with the net spin free. The atoms were held in that search, so it can miss a state that is lower only once they have moved. At a charge of +2 it found a state 0.58 eV lower, with a net moment of 2.0 μB, which isn't counted, since a carrier is in a band or a wide orbital there, which gains too much by exchange with itself in so small a cell.", "With r²SCAN, VASP also relaxed the states that are stable or nearly so in a larger supercell, of 128 atoms whose images lie 15.2 Å apart, and corrected them likewise. That changed their energies by −0.01 eV at +1, +0.04 eV at 0 and +0.01 eV at −1. HSE06 wasn't run in that cell, and its energies at those charges are given the same changes. Any other charge takes the change of the nearest one that was repeated.", "As the Fermi level rises through the gap, the defect's charge goes from 0 to −1. (0/−1) lies 2.29 eV above the valence-band top and 1.09 eV below the conduction-band bottom. No positive state was found to be stable in the gap (though the crossing (+1/0) lies only 0.04 eV inside the valence band).", "Counting from the valence-band top, the study from r²SCAN's energies, in the same gap, has (+1/0) at 0.48 eV; (0/−1) at 2.27 eV.", "At a charge of 0, with two unpaired electrons and 82% of the atoms' spin on one Ni, it has 4 S at 2.31 Å, where Zn had 4 S at 2.33 Å. At a charge of −1, with one unpaired electron and 92% of the atoms' spin on one Ni, it has 4 S at 2.31 Å, where Zn had 4 S at 2.33 Å.", "The defect's own relaxation in HSE06 gained 0.05 eV at +2, 0.02 eV at +1, 0.01 eV at 0, 0.01 eV at −1 and 0.00 eV at −2.", "At a charge of −1 the defect can capture a hole from the valence-band top, which frees 2.29 eV. The atoms then move, by 1.7 amu^½ Å in mass-weighted distance, and give 0.27 eV to phonons, so the emission peaks at 2.02 eV. Of that relaxation, 0.13 eV is the correction for the cell's size, mostly for the ions' polarisation beyond it. The motion and its forces are only those within the cell. By the forces that set off that motion, the phonons' mean energy is 28 meV, and so the Huang–Rhys factor is 9.4. That makes the band 0.20 eV wide at half its height in the cold, and 0.29 eV at 300 K. The two states' parabolas cross 3.8 eV up, which is the classical barrier to capture without light. Any error in HSE06's gap passes into these energies. Stiff modes rule the phonons' mean energy, so the Huang–Rhys factor is a lower bound. This isn't the light of a transition within Ni's own d or f shells, which wasn't calculated. This hybrid's light, as it's calculated here, wasn't checked against measurement.", "Where Ni has a partly filled d or f shell, its levels are less sure, since its starting structures and spins come from semilocal functionals, and a hybrid too can misplace such a shell.", "HSE06 often makes so wide a gap too narrow, by a few tenths of an eV or, in the widest, by over 2 eV, so levels may lie further from one edge or both than is given, and one just inside the true gap may be missed."], "on DD-RSH-CAM": ["Our DFT code then relaxed the perfect cell and six of the defect's structures in DD-RSH-CAM, on the same lattice. The perfect cell's atoms hardly moved. The valence-band top is the perfect cell's highest level, moved by DD-RSH-CAM's step from its k-point to the true top, and the gap of 4.1 eV is DD-RSH-CAM's by our DFT code. DD-RSH-CAM's share of exact exchange falls from 100% at short range to 18% at long range, which is the inverse of the crystal's electronic permittivity, and is half way between at 0.4 Å.", "At each structure's end our DFT code searched for a lower electronic state, with the net spin free. The atoms were held in that search, so it can miss a state that is lower only once they have moved. At a charge of −2 that search didn't finish.", "With r²SCAN, VASP also relaxed the states that are stable or nearly so in a larger supercell, of 128 atoms whose images lie 15.2 Å apart, and corrected them likewise. That changed their energies by −0.01 eV at +1, +0.04 eV at 0 and +0.01 eV at −1. DD-RSH-CAM wasn't run in that cell, and its energies at those charges are given the same changes. Any other charge takes the change of the nearest one that was repeated.", "As the Fermi level rises through the gap, the defect's charge goes from 0 to −1. (0/−1) lies 3.89 eV above the valence-band top and 0.20 eV below the conduction-band bottom. No positive state was found to be stable in the gap.", "Counting from the valence-band top, the study from r²SCAN's energies, in HSE06's gap of 3.4 eV, has (+1/0) at 0.48 eV; (0/−1) at 2.27 eV. That puts (+1/0) 2.90 eV and (0/−1) 1.10 eV below HSE06's conduction-band bottom.", "At a charge of 0, with two unpaired electrons and 93% of the atoms' spin on one Ni, it has 4 S at 2.34 Å, where Zn had 4 S at 2.33 Å. At a charge of −1, with one unpaired electron and 97% of the atoms' spin on one Ni, it has 4 S at 2.31 to 2.35 Å, where Zn had 4 S at 2.33 Å.", "In DD-RSH-CAM some of the charge is in a band at a charge of +2 and +1, so those are left out.", "The defect's own relaxation in DD-RSH-CAM gained 0.04 eV at 0, 0.04 eV at −1 and 0.01 eV at −2.", "At a charge of −1 the defect can capture a hole from the valence-band top, which frees 3.89 eV. The atoms then move, by 1.6 amu^½ Å in mass-weighted distance, and give 0.27 eV to phonons, so the emission peaks at 3.62 eV. Of that relaxation, 0.14 eV is the correction for the cell's size, mostly for the ions' polarisation beyond it. The motion and its forces are only those within the cell. By the forces that set off that motion, the phonons' mean energy is 30 meV, and so the Huang–Rhys factor is 9.1. That makes the band 0.21 eV wide at half its height in the cold, and 0.29 eV at 300 K. The two states' parabolas cross 12.0 eV up, which is the classical barrier to capture without light. Any error in DD-RSH-CAM's gap passes into these energies. Stiff modes rule the phonons' mean energy, so the Huang–Rhys factor is a lower bound. This isn't the light of a transition within Ni's own d or f shells, which wasn't calculated. This hybrid's light, as it's calculated here, wasn't checked against measurement.", "Where Ni has a partly filled d or f shell, its levels are less sure, since its starting structures and spins come from semilocal functionals, and a hybrid too can misplace such a shell.", "These further numbers aren't settled. A state at a charge of +1 isn't counted, since some of the charge is in a band. If it is counted, then by DD-RSH-CAM's own states, at +2, +1, 0, −1 and −2, (+1/0) lies 0.16 eV above the valence-band top. The energy of so spread a hole depends on the cell. At its one k-point, the perfect crystal's highest filled level lies 0.11 eV below the valence-band top, and the hole gains up to 0.32 eV by exchange with itself."]}, "run_times": ["HSE06 single point, with a search for lower states, in our DFT code, 2 runs (54 atoms): 117 to 677 s each on 8 vCPUs (AMD EPYC).", "HSE06 relaxation, with a search for lower states, in our DFT code, 7 runs (54 atoms): 139 to 1,697 s each on 8 vCPUs (AMD EPYC, Intel Xeon).", "HSE06 band edges of the host in our DFT code (2 atoms): 5 s on 16 vCPUs (AMD EPYC).", "DD-RSH-CAM single point, with a search for lower states, in our DFT code, 2 runs (54 atoms): 439 to 2,266 s each on 8 vCPUs (AMD EPYC, Intel Xeon).", "DD-RSH-CAM relaxation, with a search for lower states, in our DFT code, 7 runs (54 atoms): 151 to 4,414 s each on 8 vCPUs (AMD EPYC, Intel Xeon).", "DD-RSH-CAM band edges of the host in our DFT code (2 atoms): 7 s on 16 vCPUs (AMD EPYC).", "HSE06 single point of a reference in our DFT code, 2 runs (1 to 2 atoms): 20 to 94 s each on 8 vCPUs (AMD EPYC).", "r²SCAN single point, with a search for lower states, in our DFT code, 4 runs (54 atoms): 41 to 164 s each on 8 vCPUs (AMD EPYC).", "r²SCAN single point of a reference in our DFT code, 2 runs (1 to 2 atoms): 4 s each on 8 vCPUs (AMD EPYC)."]}